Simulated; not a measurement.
{"formula": "Ti2VB6", "space_group": "P6/mmm", "property": "orbital make-up of the electronic states", "method": {"name": "r²SCAN, with Löwdin's projections of the states", "program": "our DFT code", "known_error": "In our tests on 61 crystals, our DFT code and VASP agreed within 0.05 eV on a centre and 1 point on a share nine times in ten, but another choice of orbitals often changes a share by 10 to 60% of itself, and typically moves a centre by 0.1 eV, or by 0.3 for an early metal's d and 0.7 for a metal's p."}, "notes": ["Our DFT code projects the states on free atoms' orbitals, made orthogonal by Löwdin's method, and our own script averages over energy, so counts and shares are approximate.", "A shell's centre is the mean energy of the middle 80% of its filled states, over all its element's atoms, and its marks are the means around their 10% and 90% points. Its count includes its share of the bonds, so a formally empty shell has one too.", "Energies are from the Fermi level, and states are counted down to −17 eV. A shell may have gaps between its marks, so its centre is a mean and needn't be a level. Weight in a distant band can pull a mark far out, and the centre too.", "Densities of states are of both spins, and are converged to about 5%, except beside narrow peaks and in dips. Those at the Fermi level are averaged over about 0.1 eV, so beside a steep edge they take in its tail.", "The rest of the states lies in shells that aren't named, such as most elements' outer s, or in no orbital, as between the atoms. Most metals' empty p shells aren't projected on, so their neighbours' counts and shares take in part of that weight."], "values": {"filled_shells": {"Ti 3d": {"electrons_per_atom": 2.9, "centre_eV": -3.56, "lower_mark_eV": -8.6, "upper_mark_eV": -0.9}, "V 3d": {"electrons_per_atom": 3.8, "centre_eV": -3.19, "lower_mark_eV": -7.5, "upper_mark_eV": -0.6}, "B 2p": {"electrons_per_atom": 2.6, "centre_eV": -5.69, "lower_mark_eV": -10.5, "upper_mark_eV": -2.9}}, "states_at_the_fermi_level_per_eV_per_atom": 0.27, "mean_states_per_eV_per_atom_in_ranges_from_the_fermi_level": {"−1.5 to 0 eV": 0.16, "−0.3 to 0 eV": 0.24, "0 to 0.3 eV": 0.33, "0 to 1.5 eV": 0.43}, "shares_at_the_fermi_level_percent": {"V 3d": 44, "Ti 3d": 42, "B 2p": 13, "the rest": 2}, "states_at_the_fermi_level_per_eV_per_atom_of_its_element": {"Ti 3d": 0.51, "V 3d": 1.07, "B 2p": 0.054}}, "structure": {"cell": {"a": 5.217, "c": 3.15}, "sites": [["Ti", "2c", "1/3", "2/3", 0], ["V", "1a", 0, 0, 0], ["B", "6k", 0.3317, 0, 0.5]], "relaxed_in": "r²SCAN", "starting_structure": "a calculated one from the Alexandria database"}, "ground_state": {"method": "r²SCAN", "program": "our DFT code", "energy_above_hull_meV_per_atom": 8, "magnetic_order": "none"}, "notes_on_the_results": {"notes": ["Within 1.5 eV of the Fermi level the density of states, per eV and atom and averaged over about 0.1 eV, is highest (0.51) at +0.60 eV. Within 1.5 eV of the Fermi level it is lowest (0.082) at −0.75 eV."]}, "run_times": {"this_property": ["Our DFT code, r²SCAN single point with density of states (9 atoms, 704 k-points, 4,725-point k-mesh for the density of states): 20 s on 4 vCPUs (AMD EPYC)."]}}